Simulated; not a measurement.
{"formula": "CeBr3F", "space_group": "Pmma", "property": "band gap", "method": {"name": "HSE06, without phonons or spin–orbit coupling, but for the values that name the coupling", "program": "dft", "known_error": "In our three tests on gaps that end in an empty f level, HSE06 without spin–orbit coupling lay 0 to 1.1 eV above the measured optical gap."}, "notes": ["HSE06's band edges were sought on its k-mesh, at points where the ground state's bands lie at or near their edges, and where its own levels pointed to a narrower gap. So a place that symmetry doesn't fix is usually taken from those bands, and is only rough.", "Coordinates of k are in the reciprocal axes of the conventional cell."], "structure": {"cell": {"a": 8.907, "b": 4.121, "c": 7.272}, "sites": [["Ce", "2e", 0.25, 0, 0.1117], ["Br", "2f", 0.25, 0.5, 0.4052], ["Br", "4i", 0.0531, 0, 0.771], ["F", "2f", 0.25, 0.5, 0.9938]], "relaxed_in": "r²SCAN+rVV10", "starting_structure": "a calculated one from the Alexandria database"}, "values": {"band_gap_eV": 1.54, "gap_type": "direct", "valence_top_at": "near k = (0, 0.32, 0.5)", "conduction_bottom_at": "near k = (0, 0.32, 0.5)", "least_direct_gap_eV": 1.54, "band_gap_with_spin_orbit_eV": 1.48}, "ground_state": {"method": "r²SCAN+rVV10", "program": "dft", "energy_above_hull_meV_per_atom": 28, "band_gap_eV": 0.7, "magnetic_order": "none"}, "notes_on_the_results": {"notes": ["The conduction bands are as low at the zone-boundary point k = (0, 0.5, 0.5), to within 0.01 eV.", "The gap with spin–orbit coupling is HSE06's, less the 0.06 eV that the coupling takes from the gap in r²SCAN on this structure.", "The remaining notes are on the crystal's structure and ground state.", "The crystal's relaxation began in space group P2_1/m with 10 atoms in the primitive cell, and ended within 0.03 Å of the higher symmetry of space group Pmma."]}, "run_times": {"this_property": ["HSE06 single point with band energies (10 atoms, 72 k-points, bands at 7 k-points): 2.1 min on 16 vCPUs (AMD EPYC).", "r²SCAN single point, 2 runs (10 atoms): 11 s (40 k-points) and 22 s (144 k-points) on 4 vCPUs (Intel Xeon).", "r²SCAN single point with band energies (10 atoms, 90 k-points, bands at 166 k-points): 11 s on 16 vCPUs (Intel Xeon).", "r²SCAN single point with band energies, 2 runs (10 atoms, 90 k-points): 23 s (bands at 36 k-points) and 25 s (bands at 10 k-points) on 4 vCPUs (Intel Xeon).", "r²SCAN+SOC single point with band energies (10 atoms, 60 k-points, with a search for the band edges over many further k-points): 6 s on 16 vCPUs (AMD EPYC).", "Together these used 43 vCPU-minutes.", "Of these, the runs added for a study of the band edges with spin–orbit coupling (methods run: r²SCAN, r²SCAN+SOC) used 9.9 vCPU-minutes.", "A calculation may also rest on runs that weren't added for it."]}}